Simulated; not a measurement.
{"series": "SiH2OH*, on the clean faces of conductors", "what_changes": "the face", "about": "These values are gathered from the members' own records, and the series may have further members that aren't given here. A pair of members is compared in the methods that have both. The methods disagree on it if two put it in opposite orders, each by more than any stated margin, and it's otherwise too close to tell if one is within that margin. Signs are counted likewise. A percentage is null where the mean size is within the margin. Agreement between methods doesn't show that they're right.", "quantities": [{"quantity": "the energy of H2O(g) + SiH4(g) → SiH2OH* + 1.5 H2(g), in eV", "methods_and_checks": ["Plane-wave PAW DFT. rev-vdW-DF2 made the structures and vibrations, from starts that learned potentials proposed, and r²SCAN+rVV10, optB88-vdW and RPBE are single points on those structures. optB88-vdW is close kin to rev-vdW-DF2, so their agreement shows little, and RPBE has no dispersion, so it binds large fragments too weakly. A star marks what is adsorbed. Each fragment is alone in its cell on a clean face, where a film that grows is crowded and rough. Energies are electronic, with no zero-point energy unless they say so. Against 9 binding energies of H, O and small molecules on Ru, Rh and Ir, derived from measurements, the mean absolute error was 0.33 eV (29% of the mean size) in rev-vdW-DF2, 0.49 (43%) in r²SCAN+rVV10, 0.33 (29%) in optB88-vdW and 0.29 (25%) in RPBE. In rev-vdW-DF2, all of them were too strong. RPBE's error is mostly that of NH₃ and two alkanes, which it binds too weakly or not at all. In rev-vdW-DF2, 7 differences between them of over 0.2 eV (0.61 on average) were 25% off, and 100% had the right sign. So rev-vdW-DF2 missed our pass mark (0.2 eV and 25%, with differences under 50% off and 85% right in sign). Trends between faces are barely tested. No measured case had a halogen, a precursor or a large ligand, or was on Mo or a compound."], "members": [{"member": "CsCl-type RuSi(110)", "rev-vdW-DF2": -2.15, "r²SCAN+rVV10": -2.32, "optB88-vdW": -2.06, "RPBE": -1.43}, {"member": "Mo(110)", "note": "In DFT 1 of its 5 starts didn't stay whole, and the lowest of those became SiOH* + 2 H*, so this minimum may be a high and short-lived one, whose energy is no guide to how strongly the face binds it.", "rev-vdW-DF2": -2.87, "r²SCAN+rVV10": -3.18, "optB88-vdW": -2.76, "RPBE": -2.18}, {"member": "Mo(111)", "rev-vdW-DF2": -3.42, "r²SCAN+rVV10": -3.84, "optB88-vdW": -3.25, "RPBE": -2.58}, {"member": "Mo(321)", "rev-vdW-DF2": -3.28, "r²SCAN+rVV10": -3.64, "optB88-vdW": -3.14, "RPBE": -2.52}, {"member": "Mo₃Si(110)", "rev-vdW-DF2": -1.92, "r²SCAN+rVV10": -2.12, "optB88-vdW": -1.78, "RPBE": -1.25}, {"member": "Mo₅Si₃(110)", "rev-vdW-DF2": -2.14, "r²SCAN+rVV10": -2.27, "optB88-vdW": -2.13, "RPBE": -1.43}, {"member": "Ru(0001)", "note": "It is 0.36 eV higher in rev-vdW-DF2 in the lowest pose found with no bond past the usual limit. In DFT 1 of its 3 starts didn't stay whole, and the lowest of those became SiOH* + 2 H*, so this minimum may be a high and short-lived one, whose energy is no guide to how strongly the face binds it.", "rev-vdW-DF2": -3.28, "r²SCAN+rVV10": -3.7, "optB88-vdW": -3.1, "RPBE": -2.46}, {"member": "Ru(10-11)", "note": "In DFT 2 of its 6 starts didn't stay whole, and the lowest of those became SiHOH* + H*, so this minimum may be a high and short-lived one, whose energy is no guide to how strongly the face binds it.", "rev-vdW-DF2": -3.39, "r²SCAN+rVV10": -3.81, "optB88-vdW": -3.24, "RPBE": -2.61}, {"member": "Ru(10-15)", "note": "It is 0.35 eV higher in rev-vdW-DF2 in the lowest pose found with no bond past the usual limit. In DFT 3 of its 5 starts didn't stay whole, and the lowest of those became SiOH* + 2 H*, so this minimum may be a high and short-lived one, whose energy is no guide to how strongly the face binds it.", "rev-vdW-DF2": -3.2, "r²SCAN+rVV10": -3.61, "optB88-vdW": -3.03, "RPBE": -2.42}, {"member": "W(110)", "rev-vdW-DF2": -3.09, "r²SCAN+rVV10": -3.52, "optB88-vdW": -2.94, "RPBE": -2.43}, {"member": "hexagonal MoSi₂(10-11)", "note": "It moves an atom of the slab by 1.04 Å, so it doesn't simply lie on the face as that was cut. In DFT 1 of its 4 starts didn't stay whole, and the lowest of those became SiHOH* + H*, so this minimum may be a high and short-lived one, whose energy is no guide to how strongly the face binds it.", "rev-vdW-DF2": -1.87, "r²SCAN+rVV10": -2.07, "optB88-vdW": -1.75, "RPBE": -0.91}, {"member": "tetragonal MoSi₂(110)", "rev-vdW-DF2": -1.85, "r²SCAN+rVV10": -1.91, "optB88-vdW": -1.8, "RPBE": -1.13}, {"member": "tetragonal MoSi₂(112)", "rev-vdW-DF2": -1.62, "r²SCAN+rVV10": -1.79, "optB88-vdW": -1.59, "RPBE": -0.84}, {"member": "tetragonal WSi₂(112)", "note": "In DFT 1 of its 4 starts didn't stay whole, and the lowest of those became SiH2* + OH*, so this minimum may be a high and short-lived one, whose energy is no guide to how strongly the face binds it.", "rev-vdW-DF2": -1.7, "r²SCAN+rVV10": -1.91, "optB88-vdW": -1.66, "RPBE": -0.92}], "agreement": {"margin": 0.05, "all methods but RPBE": {"on_each_member's_sign": {"agree": 14, "disagree": 0}, "on_each_pair's_order": {"agree": 83, "disagree": 0, "too_close_to_tell": 8}}, "all methods": {"on_each_member's_sign": {"agree": 14, "disagree": 0}, "on_each_pair's_order": {"agree": 79, "disagree": 2, "too_close_to_tell": 10}}, "r²SCAN+rVV10 against rev-vdW-DF2": {"on_each_member's_sign": {"agree": 14, "disagree": 0}, "on_each_pair's_order": {"agree": 84, "disagree": 0, "too_close_to_tell": 7}, "mean_difference": -0.279, "mean_absolute_difference_as_percent_of_the_mean_size": 10.9, "mean_absolute_difference_in_changes_between_members_as_percent_of_their_mean_size": 18.2}, "optB88-vdW against rev-vdW-DF2": {"on_each_member's_sign": {"agree": 14, "disagree": 0}, "on_each_pair's_order": {"agree": 85, "disagree": 0, "too_close_to_tell": 6}, "mean_difference": 0.111, "mean_absolute_difference_as_percent_of_the_mean_size": 4.3, "mean_absolute_difference_in_changes_between_members_as_percent_of_their_mean_size": 8.1}, "RPBE against rev-vdW-DF2": {"on_each_member's_sign": {"agree": 14, "disagree": 0}, "on_each_pair's_order": {"agree": 82, "disagree": 0, "too_close_to_tell": 9}, "mean_difference": 0.762, "mean_absolute_difference_as_percent_of_the_mean_size": 29.8, "mean_absolute_difference_in_changes_between_members_as_percent_of_their_mean_size": 10.6}}}]}